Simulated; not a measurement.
{"formula": "Na2CO3", "space_group": "C2/m", "property": "effective masses", "method": {"name": "r²SCAN without spin–orbit coupling or phonons, as the bare bands' conductivity masses, averaged over each edge's carriers at 300 K", "program": "The DFT code and BoltzTraP2 26.3.1", "known_error": "We have no test on bands as narrow as its holes', whose masses depend strongly on the functional, and whose real carriers often hop as small polarons, while in our tests the electrons' masses of 12 semiconductors were 8% off HSE06's."}, "notes": ["A carrier's mass is the harmonic mean over directions.", "The distance to the next band is the least at one k-point, among the states within 0.1 eV of the edge.", "Coordinates of k are in the reciprocal axes of the conventional cell.", "The remaining notes are on the crystal's structure and ground state.", "The gap in r²SCAN is typically 20 to 30% too narrow, by our tests."], "structure": {"cell": {"a": 8.813, "b": 5.276, "c": 5.949, "beta": 103.11}, "sites": [["Na", "2a", 0, 0, 0], ["Na", "2c", 0, 0, 0.5], ["Na", "4i", 0.3312, 0, 0.2603], ["C", "4i", 0.3361, 0, 0.7504], ["O", "4i", 0.2125, 0, 0.8312], ["O", "8j", 0.1017, 0.2892, 0.2914]], "relaxed_in": "r²SCAN", "starting_structure": "a calculated one from the Materials Project"}, "values": {"electron_mass_mₑ": 0.62, "electron_masses_by_direction_mₑ": {"at 6° from [101]": 0.59, "along b": 0.63, "at 16° from [10−1]": 0.66}, "electron_density_of_states_mass_mₑ": 0.62, "effective_density_of_conduction_states_at_300_K_per_cm3": 1.2e+19, "conduction_bottom_at": "Γ", "distance_to_the_next_conduction_band_eV": 1.18, "hole_mass_mₑ": 3.5, "hole_masses_by_direction_mₑ": {"along b": 2.0, "at 8° from a": 3.0, "at 8° from the normal to the ab plane": 37}, "hole_density_of_states_mass_mₑ": 5.2, "effective_density_of_valence_states_at_300_K_per_cm3": 3e+20, "valence_top_at": "zone-boundary point k = (0, 0, 0.5)", "distance_to_the_next_valence_band_eV": 0.03}, "ground_state": {"method": "r²SCAN", "program": "dft", "energy_above_hull_meV_per_atom": 0, "magnetic_order": "none"}, "run_times": {"this_property": ["r²SCAN single point with band energies (12 atoms, 72 k-points, bands at 114 k-points): 12 s on 4 vCPUs (AMD EPYC).", "r²SCAN single point with band energies, 4 runs (12 atoms, 72 k-points): from 6 s (bands at 155 k-points) to 10 s (bands at 320 k-points) on 16 vCPUs (AMD EPYC), summing to 32 s.", "BoltzTraP2, band interpolation and Boltzmann transport (12 atoms, 3 bands, 470 irreducible k-points): 6 s on 4 vCPUs (AMD EPYC).", "Together these used 9.7 vCPU-minutes."]}}